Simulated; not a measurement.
{"formula": "LiYbBi", "space_group": "Pnma", "property": "Seebeck coefficient against doping and temperature", "of": {"carriers": "electrons"}, "method": {"name": "Boltzmann equation at a constant relaxation time, on r²SCAN's bands with spin–orbit coupling and without rVV10", "program": "The DFT code and BoltzTraP2 26.3.1", "known_error": "In our tests on six undoped semimetals at 300 K, it had the wrong sign in four, and missed the measured coefficients by 9 to 177 μV/K. In later tests with the DFT code on ScAs and WSi₂, whose bands overlap by over 1 eV, it had the right signs, and missed their small coefficients by up to 7 μV/K. Our only test on a doped crystal whose bands overlap by over 0.1 eV in r²SCAN was Cu₃SbSe₄, which is really a semiconductor, and there it missed measured coefficients by up to 340 μV/K. Our checks add no k-points between the lines that a note describes, so a value can occasionally be off by several times what they show, above all where many bands cross near an edge, as in a supercell."}, "notes": ["Each mass is that of one parabolic band with as many electrons and the same conductivity or Seebeck coefficient. Those are of the electrons alone, and count the undoped crystal's own among them.", "The values without an axis are for grains of all orientations side by side.", "While one sign of carrier conducts, the coefficient depends on how the relaxation time changes with energy, and not on its length. The second set of values has scattering in proportion to the density of states, which in doped crystals missed measurements by more, nearly always falling short, and sometimes had the wrong sign. Among undoped semimetals it had the measured sign in CoSi, NbP, NbAs, TaAs and ScAs, but on r²SCAN's bands not in Fe₂VAl.", "Doping only moves the Fermi level in the static crystal's bands, which is crude at 10²¹ per cm³. Phonon drag and polarons are left out, and whether the crystal can be so doped or so heated isn't calculated.", "The remaining notes are on the crystal's structure and ground state.", "r²SCAN binds trivalent Yb too weakly, by about 0.6 eV for each Yb atom beyond its usual error, and divalent YbCl₂ by 0.4, in our tests against measurement."], "caution": "Some of these results are doubtful; see the notes after them.", "structure": {"cell": {"a": 7.585, "b": 4.687, "c": 8.342}, "sites": [["Li", "4c", 0.1592, 0.25, 0.0745], ["Yb", "4c", 0.0087, 0.25, 0.7077], ["Bi", "4c", 0.2669, 0.25, 0.4037]], "relaxed_in": "r²SCAN+rVV10", "starting_structure": "a calculated one from the Materials Project"}, "values": {"net_doping_per_cm3": [1e+18, 1e+19, 1e+20, 1e+21], "seebeck_coefficient_microvolt_per_K": {"300 K": [-71, -71, -69, -46], "600 K": [-75, -75, -74, -64], "900 K": [-73, -73, -72, -65]}, "seebeck_coefficient_with_scattering_by_density_of_states_microvolt_per_K": {"300 K": [-92, -91, -88, -44], "600 K": [-61, -61, -59, -43], "900 K": [-43, -43, -42, -32]}, "seebeck_coefficient_by_axis_microvolt_per_K": {"a": {"300 K": [null, null, null, null], "600 K": [-70, -70, -70, -62], "900 K": [-77, -77, -76, -70]}, "b": {"300 K": [null, null, null, -51], "600 K": [-80, -79, -78, -66], "900 K": [-74, -73, -73, -64]}, "c": {"300 K": [-64, -64, -62, -43], "600 K": [-71, -71, -70, -60], "900 K": [-71, -70, -70, -63]}}, "conductivity_over_relaxation_time_1e18_per_ohm_m_s": {"300 K": [32, 33, 34, 54], "600 K": [62, 62, 63, 75], "900 K": [86, 86, 87, 96]}, "conductivity_over_relaxation_time_by_axis_1e18_per_ohm_m_s": {"a": {"300 K": [null, null, null, null], "600 K": [34, 34, 35, 41], "900 K": [48, 48, 49, 54]}, "b": {"300 K": [null, null, null, 74], "600 K": [86, 87, 88, 110], "900 K": [120, 120, 120, 140]}, "c": {"300 K": [36, 36, 37, 57], "600 K": [65, 65, 66, 78], "900 K": [89, 89, 90, 98]}}, "undoped_seebeck_coefficient_microvolt_per_K": {"300 K": -71, "600 K": -75, "900 K": -73}, "undoped_seebeck_coefficient_with_scattering_by_density_of_states_microvolt_per_K": {"300 K": -92, "600 K": -61, "900 K": -43}, "undoped_seebeck_coefficient_by_axis_microvolt_per_K": {"a": {"300 K": null, "600 K": -70, "900 K": -77}, "b": {"300 K": null, "600 K": -80, "900 K": -74}, "c": {"300 K": -64, "600 K": -71, "900 K": -71}}, "undoped_conductivity_over_relaxation_time_1e18_per_ohm_m_s": {"300 K": 32, "600 K": 62, "900 K": 86}, "undoped_conductivity_over_relaxation_time_by_axis_1e18_per_ohm_m_s": {"a": {"300 K": null, "600 K": 34, "900 K": 48}, "b": {"300 K": null, "600 K": 86, "900 K": 120}, "c": {"300 K": 36, "600 K": 65, "900 K": 89}}, "undoped_carriers_of_each_sign_per_cm3": {"300 K": 6e+20, "600 K": 1.3e+21, "900 K": 2.1e+21}, "fermi_level_above_the_conduction_band_bottom_eV": {"300 K": [0.12, 0.12, 0.12, 0.18], "600 K": [0.2, 0.21, 0.21, 0.24], "900 K": [0.28, 0.28, 0.28, 0.31]}, "conductivity_mass_in_electron_masses": {"300 K": [0.57, 0.57, 0.57, 0.56], "600 K": [0.6, 0.6, 0.6, 0.61], "900 K": [0.68, 0.68, 0.69, 0.71]}, "seebeck_mass_in_electron_masses": {"300 K": [2.1, 2.1, 2.1, 1.8], "600 K": [1.6, 1.6, 1.6, 1.6], "900 K": [1.4, 1.4, 1.4, 1.4]}, "highest_power_factor_over_relaxation_time_1e10_W_per_m_K2_s": {"300 K": 16, "600 K": 35, "900 K": 46}, "doping_at_that_power_factor_per_cm3": {"300 K": 1e+17, "600 K": 1e+17, "900 K": 1e+17}, "seebeck_coefficient_at_that_power_factor_microvolt_per_K": {"300 K": -71, "600 K": -75, "900 K": -73}, "overlap_of_these_bands_eV": 0.21}, "ground_state": {"method": "r²SCAN+rVV10", "program": "dft", "energy_above_hull_meV_per_atom": 0, "magnetic_order": "none"}, "notes_on_the_results": {"notes": ["Those differ slightly, which adds to the error of any difference between the runs, and can by itself fail a check.", "The undoped crystal's own electrons and holes change the coefficient by 10 μV/K or more up to 10²⁰ per cm³ at 300 K, up to 10²¹ at 600 K and up to 10²¹ at 900 K, and the second set's often at heavier doping and lower temperature too. Those values hang on the overlap, and on giving electrons and holes the same relaxation time. r²SCAN can close a real gap.", "The bands have an overlap of 0.21 eV, against an overlap of 0.15 eV without spin–orbit coupling. A narrow gap or an overlap can change much with the method, and these results with it. r²SCAN puts empty f bands too low and filled ones too high, so these results would be unreliable if the narrow f bands of Yb lay near a band edge, which this calculation doesn't tell.", "Within 0.3 eV of their bottom, the conduction bands have minima at the zone-boundary point k = (0, 0.5, 0.5) (one valley, shared by 2 bands) and at a point near k = (0.08, 0, 0.29) (2 valleys, 0.06 eV higher). Here k is in the reciprocal axes of the conventional cell. Valleys with a barrier of under 15 meV between them count as one. Where two bands cross, the interpolation can make the crossing look like a valley.", "The sums count the calculated bands' states within 1.2 eV of the band edges, with BoltzTraP2's limit on the Fermi function's argument (fd._FD_XMAX) set to 60. For the second set, our script finds the mean squared velocity at each energy in bins of 0.005 meV, on up to eight randomly shifted k-meshes.", "BoltzTraP2 interpolated the bands from 2,181 k-points that symmetry leaves distinct, and misses further points near the edges by about 1 meV. The crystal's lattice planes lie up to 8.3 Å apart, so each k-point near a band edge was put on a line of 12 across the zone, at right angles to those planes. As a check, the sums were repeated with lines of half as many, and with a Fourier series that is smoother from one line to the next, and on a coarser mesh of the interpolated bands, each time with other random shifts. That changes the given tables of Seebeck coefficients and conductivities by 5% or less, with a coefficient's size taken as at least 86 μV/K and at most 500. Any that it changes by over 5%, or doesn't give, is null, as is an axis's coefficient wherever its conductivity is. So is any mass or power factor that rests on one, or itself changes by over 10%, or whose best doping isn't settled.", "If the real crystal has a gap, even HSE06 may leave it too narrow or closed, since the structure was relaxed without one, which can move the bonds that set it.", "The undoped values hang on the overlap, and the coefficient above all on the assumption that electrons and holes have the same relaxation time.", "The highest power factor is sought among the dopings of 10¹⁷ to 10²¹ per cm³ that give the coefficient the carriers' own sign, and leave the Fermi level within 0.5 eV of the overlap. At 300, 600 and 900 K it is still rising at one of those limits. At 300, 600 and 900 K its coefficient is under 100 μV/K in size, so the carriers' own conduction of heat would leave a poor thermoelectric.", "The remaining notes are on the crystal's structure and ground state.", "r²SCAN puts ytterbium's filled 4f states too high, which often closes a gap. In that functional the crystal's electrons nearly fill whole bands, so the real one may well be a semiconductor."]}, "run_times": {"this_property": ["r²SCAN single point (12 atoms, 45 k-points): 13 s on 4 vCPUs (Intel Xeon).", "r²SCAN single point (12 atoms, 320 k-points): 8 s on 16 vCPUs (AMD EPYC).", "r²SCAN single point with band energies, 2 runs (12 atoms, 160 k-points): 16 s (bands at 160 k-points) and 16 s (bands at 457 k-points) on 16 vCPUs (AMD EPYC).", "r²SCAN single point with band energies, 2 runs (12 atoms, 160 k-points): 31 s (bands at 21 k-points) and 32 s (bands at 15 k-points) on 4 vCPUs (Intel Xeon).", "r²SCAN+SOC single point with band energies, 6 runs (12 atoms, 200 k-points): from 31 s (bands at 36 k-points) to 1.9 min (bands at 129 k-points) on 16 vCPUs, summing to 7.4 min.", "r²SCAN+SOC single point with band energies, 7 runs (12 atoms, 200 k-points): from 8.2 min to 15 min (both of those: bands at 213 k-points) on 16 vCPUs (Intel Xeon), summing to 71 min.", "BoltzTraP2, band interpolation and Boltzmann transport, 4 runs (12 atoms, 24 bands): from 38 s to 91 s (both of those: 2,181 irreducible k-points) on 4 vCPUs (Intel Xeon), summing to 4.8 min.", "BoltzTraP2, band interpolation and search for valleys (12 atoms, 24 bands, 699 irreducible k-points): 17 s on 4 vCPUs (AMD EPYC).", "Together these used 22 vCPU-hours."]}}